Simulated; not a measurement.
{"material": "amorphous Sb₂₇Ge₅S₅₀Se₁₈", "nominal_atomic_percent": {"Ge": 5.0, "S": 50.0, "Sb": 27.0, "Se": 18.0}, "how_its_cells_were_made": "A learned potential (a NEP) cooled 6 melts of about 100 atoms (starting temperature 1200 K) at 0.7 K/ps, under 0.3 GPa, and another, PET-MAD, annealed them. VASP, in r²SCAN+rVV10 without spin, then relaxed each glass's atoms and volume at 0 K. The melts were cooled under a load, which was chosen to bring six trial glasses near their measured densities. So fast a quench leaves more disorder than a real glass has, and the composition may really crystallise or unmix.", "cells": 6, "density": {"method": "The volume that VASP's r²SCAN+rVV10 gave after the learned potential's quench.", "known_error": "It was about 4% under the measured density in 32 chalcogenide glasses and films.", "g_per_cm3": 4.0}, "thermal_conductivity": {"method": "Calculated by the harmonic theory of Allen and Feldman, in r²SCAN+rVV10 without spin, by our plane-wave PAW DFT code. That relaxed each cell's atoms again at its volume, to 0.003 eV/Å, and found its force constants by perturbation theory, at 300 eV and Γ. They were interpolated to 4×4×4 wavevectors, with the long-ranged forces of the Born charges. Those forces are left out in cells 1, 2, 3, 5 and 6, where the filled and empty levels at that k-point, which may be a defect's, lie within 0.5 eV, and the levels there are smeared by 0.05 eV. A mode's diffusivity sums its couplings to the others by the heat flux, and we gave that sum's delta function a Gaussian's standard deviation of 0.46 to 0.49 meV, which is four spacings of the lower half of the modes. The modes have Bose–Einstein statistics, and the structure is frozen at every temperature. Anharmonicity, the long free paths of sound waves, any electrons' heat and a film's interfaces are left out.", "known_error": "It usually reads low, and it failed its check on changes. For about 35 chalcogenide glasses and films at room temperature, it gave a median of about 0.75 of the measured value, and 0.6 to 1.15 for eight in ten. Most bulk selenides read about 0.7, as did Ge₂Sb₂Te₅, the best-measured film, while one laboratory's films and two Te-rich glasses mostly read high. It followed the changes among bulk Ge–Ga–Se glasses, but among like tellurides it did worse than assuming none. Other temperatures are unchecked, and many such glasses soften or crystallise below 600 K.", "numerical_tests": "In tests on about ten chalcogenide cells, another k-point moved the value at 300 K by up to 4%, and the recommended 500 eV by about 1% at most. Leaving out the Born charges' forces lowered it by 2 to 6%. VASP's force constants, with our own sum, gave 7% more in one cell. Twice the atoms moved GeSe₂'s by −1 ± 3%.", "cautions": ["Some of these results are doubtful; see the notes after them."], "at_300_k_w_per_m_k": 0.173, "its_standard_error_over_the_cells": 0.007, "by_cell_at_300_k_w_per_m_k": {"1": 0.199, "2": 0.155, "3": 0.187, "4": 0.176, "5": 0.169, "6": 0.152}, "thermal_diffusivity_at_300_k_mm2_per_s": 0.125, "by_temperature_w_per_m_k": {"100 K": 0.151, "150 K": 0.163, "200 K": 0.168, "250 K": 0.171, "300 K": 0.173, "400 K": 0.175, "500 K": 0.176, "600 K": 0.176}, "notes_on_the_results": {"cautions": ["In cell 3, some interpolated modes away from Γ are imaginary, and are left out.", "In cell 3, halving or doubling the Gaussian changes the value at 100 K by 11%."]}}, "minimum_thermal_conductivity": {"method": "Cahill and Pohl's formula, for comparison, with the speeds of sound from Voigt's averages of VASP's r²SCAN+rVV10 elastic constants. For those a learned potential proposed how the ions follow a strain.", "known_error": "It reads high. For about 35 chalcogenides, the value at 300 K was a median 1.3 times the measured one, and 1.1 to 2.1 for eight in ten. Such cells' Young's moduli average about 14% under the measured ones, so the speeds are probably a little low.", "longitudinal_and_transverse_speeds_km_per_s": [2.55, 1.4], "at_300_k_w_per_m_k": 0.32, "at_high_temperature_w_per_m_k": 0.32}, "thermodynamics": {"method": "Our harmonic sums over the same r²SCAN+rVV10 modes of our DFT code, at constant volume.", "known_error": "They weren't checked against measurements. They leave out anharmonicity, expansion, the glass transition and the configurational entropy.", "heat_capacity_j_per_g_k": {"100 K": 0.234, "150 K": 0.288, "200 K": 0.318, "250 K": 0.335, "300 K": 0.346, "400 K": 0.357, "500 K": 0.363, "600 K": 0.366}, "vibrational_entropy_at_300_k_j_per_k_and_mole_of_atoms": 37.3, "zero_point_energy_mev_per_atom": 32.3}, "vibrations": {"method": "Our sums over the same harmonic r²SCAN+rVV10 modes and Allen–Feldman diffusivities of our DFT code, with the cells pooled. A participation ratio is 1 where all atoms share a mode's energy equally.", "known_error": "They weren't checked against measurements. In four cells of various glasses, VASP's wavenumbers agreed within about 5 cm⁻¹ (root mean square). So small a cell describes the lowest band poorly, and overstates a localised mode's participation ratio.", "columns": ["per cent of the modes", "their mean diffusivity in mm²/s", "per cent of the conductivity at 300 K", "their mean participation ratio at Γ", "per cent of the infrared intensity at Γ, by the Born charges of cell 4"], "by_wavenumber_per_cm": {"0 to 50": [13.2, 0.354, 40.3, 0.38, 2.5], "50 to 100": [21.9, 0.175, 33.0, 0.37, 8.1], "100 to 150": [16.7, 0.098, 13.7, 0.31, 16.5], "150 to 200": [11.7, 0.053, 5.0, 0.17, 13.3], "200 to 250": [8.0, 0.031, 1.9, 0.09, 13.9], "250 to 300": [9.8, 0.046, 3.4, 0.12, 18.3], "300 to 350": [10.2, 0.032, 2.3, 0.1, 16.1], "350 to 400": [5.8, 0.01, 0.4, 0.05, 8.7], "400 to 450": [1.5, 0.003, 0.0, 0.03, 2.3], "450 to 500": [0.8, 0.0, 0.0, 0.02, 0.2], "500 to 550": [0.4, 0.0, 0.0, 0.02, 0.2], "550 to 600": [0.1, 0.0, 0.0, 0.02, 0.0]}}, "run_times": ["r²SCAN+rVV10 relaxation, perturbation theory and Allen–Feldman sums in our DFT code, 5 runs (98 to 102 atoms): 624 to 924 s each on 16 vCPUs (AMD EPYC).", "r²SCAN+rVV10 relaxation, perturbation theory with a field and Allen–Feldman sums in our DFT code (102 atoms): 800 s on 16 vCPUs (AMD EPYC)."]}